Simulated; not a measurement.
{"formula": "TiRuPtAl", "space_group": "I-4m2", "property": "relaxed structure and formation energy", "method": {"name": "r²SCAN", "program": "dft", "known_error": "On alloys and other crystals with few anions or none in our tests, it missed measured formation enthalpies by 0.05 eV per atom and volumes by 1.5% on average. Its competing phases and elements may have used any of our builds. Put on one zero, their energies agreed within 0.13 meV per atom in nine of ten, but about one magnetic run in fifty ended in another state."}, "notes": ["A learned potential took the relaxation's first steps, and DFT finished it. No distortion of lower symmetry was looked for, except any that an order of spins or orbitals brings, so the crystal may be unstable against one.", "The values with spin–orbit coupling rest on a further run, with no atom moved. All the others leave it out.", "The hull is built from a list of measured and predicted phases of these elements, in the same method. Most of those were relaxed by a learned potential and then loosely by DFT, which in a few left the potential's cell as it was.", "In our tests the cohesive energies of 22 transition metals missed by 0.4 eV per atom on average, and a compound carries its elements' errors in proportion.", "The states at the Fermi level are averaged over about 0.1 eV.", "Our list of phases has no other structure of this formula, so none was compared."], "values": {"formation_energy_eV_per_atom": -0.98, "energy_above_hull_meV_per_atom": 0, "cohesive_energy_eV_per_atom": 6.04, "band_gap_eV": 0.0, "states_at_fermi_level_per_eV_per_atom": 0.24, "unenhanced_sommerfeld_coefficient_mJ_per_K2_per_mol_of_atoms": 0.57, "density_g_per_cm3": 10.73, "volume_Å3_per_atom": 14.36, "magnetic_order": "none", "list_of_orders": [{"order": "spins opposed in 2/3 of the Ru–Ru pairs at 4.34 Å (0.5 μB on Ru)", "energy_meV_per_magnetic_atom": -6.3}, {"order": "parallel spins (0.3 μB on Ru and 0.2 μB on Pt)", "energy_meV_per_magnetic_atom": 0}, {"order": "no moments", "energy_meV_per_magnetic_atom": 9.2}], "formation_energy_with_spin_orbit_eV_per_atom": -0.973, "band_gap_with_spin_orbit_eV": 0.0, "states_at_fermi_level_with_spin_orbit_per_eV_per_atom": 0.25, "dimensions_of_bonding": 3, "is_polar": false, "nearest_neighbours_Å": {"Ru–Al": 2.66, "Ti–Pt": 2.66, "Ti–Ru": 2.66}, "neighbours": {"Ti": "4 Ru at 2.66 Å, 4 Pt at 2.66 Å and 4 Al at 2.92 Å", "Ru": "4 Ti at 2.66 Å, 4 Al at 2.66 Å and 4 Pt at 2.92 Å", "Pt": "4 Ti at 2.66 Å, 4 Al at 2.66 Å and 4 Ru at 2.92 Å", "Al": "4 Ru at 2.66 Å, 4 Pt at 2.66 Å and 4 Ti at 2.92 Å"}, "lowest_mixture_of_other_formulas": [{"formula": "Ti5Ru6Al", "space_group": "Immm", "share_of_atoms": 0.5, "formation_energy_eV_per_atom": -0.86, "structure_is_from": "Alexandria"}, {"formula": "PtAl", "space_group": "P2_13", "share_of_atoms": 0.417, "formation_energy_eV_per_atom": -1.11, "structure_is_from": "the Materials Project"}, {"formula": "TiPt", "space_group": "P2_1/m", "share_of_atoms": 0.083, "formation_energy_eV_per_atom": -1.005, "structure_is_by_analogy": true}], "energy_above_that_mixture_meV_per_atom": -4}, "structure": {"cell": {"a": 4.135, "c": 6.718}, "sites": [["Ti", "2a", 0, 0, 0], ["Ru", "2c", 0, 0.5, 0.25], ["Pt", "2d", 0, 0.5, 0.75], ["Al", "2b", 0, 0, 0.5]], "relaxed_in": "r²SCAN", "before_relaxation": {"source": "a calculated one from the Alexandria database", "space_group": "F-43m", "cell": {"a": 6.163}, "sites": [["Ti", "4a", 0, 0, 0], ["Ru", "4c", 0.25, 0.25, 0.25], ["Pt", "4d", 0.75, 0.75, 0.75], ["Al", "4b", 0.5, 0.5, 0.5]]}}, "notes_on_the_results": {"notes": ["The crystal's relaxation began in space group F-43m with 4 atoms in the primitive cell, and didn't keep that symmetry.", "The formation energy is relative to ω-Ti (lower in r²SCAN than its usual form), hcp Ru, fcc Pt and fcc Al.", "This is the lowest state found from seven collinear starts. The list's distances and energies, per Ru, are from rougher runs with fewer k-points, on the structure relaxed from parallel spins. With the two compared states relaxed and with the full k-points, this state lies 194 meV per Ru below parallel spins."]}, "run_times": {"relaxation_and_ground_state": ["The learned potential PET-MAD, first guess at the structure, which DFT may not use (4 atoms): 8 s on 4 vCPUs (AMD EPYC).", "r²SCAN single point, 9 runs: from 6 s (4 atoms, 6×6×6 k-mesh, spin-polarised) to 25 s (4 atoms, 3,888 k-points) on 4 vCPUs (Intel Xeon), summing to 1.9 min.", "r²SCAN single point (8 atoms, 2,048 k-points, spin-polarised): 55 s on 16 vCPUs (Intel Xeon).", "r²SCAN relaxation (4 atoms, 9×9×9 k-mesh, spin-polarised, 4 steps): 13 s on 4 vCPUs (Intel Xeon).", "r²SCAN relaxation, 4 runs (spin-polarised): from 14 s (4 atoms, 15×15×15 k-mesh, 4 steps) to 96 s (8 atoms, 2,048 k-points, 9 steps) on 16 vCPUs, summing to 2.9 min.", "r²SCAN single point (8 atoms, 256 k-points, spin-polarised, light settings): 36 s on 4 vCPUs (Intel Xeon).", "r²SCAN single point with band energies (4 atoms, 800 k-points, bands at 336 k-points): 22 s on 4 vCPUs (Intel Xeon).", "r²SCAN single point with density of states (4 atoms, 14×14×14 k-mesh): 25 s on 4 vCPUs (Intel Xeon).", "r²SCAN+SOC single point with density of states (4 atoms, 14×14×14 k-mesh): 12 s on 16 vCPUs (AMD EPYC).", "Together these used 79 vCPU-minutes."]}}